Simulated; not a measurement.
{"formula": "Al2SnO4", "space_group": "Ama2", "property": "Pockels effect", "method": {"name": "r²SCAN perturbation theory for χ⁽²⁾, the Raman tensors, the Born charges and the vibrations at Γ, in a clamped cell at 0 K and at low optical frequency", "program": "The DFT code, with our own scripts for combining those by Veithen, Gonze and Ghosez's formula", "known_error": "In our tests on ten bulk crystals with gaps over 1.5 eV in r²SCAN, a main entry was typically 16% from the measured one and 0.6 to 1.3 times it, but three or four times off against films of AlN and GaN, and other entries were rougher."}, "notes": ["r is in Voigt's notation, with x, y and z along a, b and c. Symmetry gives the entries that aren't listed, and all change sign in the inverted crystal.", "Each largest value is over all polarisations of the light and directions of the field. The field's sense, which isn't given, is the one that makes r positive, and its parts' signs follow that.", "A field E changes the refractive index n by −n³rE/2.", "Where a cation has a lone pair, as Pb, Bi and Sn can, r²SCAN can greatly overstate the polar distortion, as it did in PbTiO₃ and Sn₂P₂S₆.", "The values leave out spin–orbit coupling.", "The remaining notes are on the crystal's structure and ground state.", "The gap in r²SCAN is typically 20 to 30% too narrow, by our tests."], "values": {"largest_r_pm_per_V": 4.23, "largest_n3r_pm_per_V": 28.4, "largest_n3r_over_the_permittivity_along_the_field_pm_per_V": 2.22, "of_the_largest_r": {"light_polarised": "at θ = 49° from z and φ = 0° from x", "field": "at θ = 65° from z and φ = 0° from x", "electrons_part_pm_per_V": 0.51, "ions_part_pm_per_V": 3.72, "clamped_permittivity_along_the_field": 13.8, "vibrations_that_give_most": [{"frequency_cm-1": 130, "part_pm_per_V": 2.29, "kinetic_energy": "62% on O, 25% on Sn and 13% on Al"}, {"frequency_cm-1": 72, "part_pm_per_V": 0.6, "kinetic_energy": "45% on O, 36% on Al and 19% on Sn"}, {"frequency_cm-1": 107, "part_pm_per_V": 0.5, "kinetic_energy": "84% on Sn and 13% on O"}]}, "of_the_largest_n3r_over_the_permittivity": {"light_polarised": "at θ = 53° from z and φ = 0° from x", "field": "at θ = 39° from z and φ = 0° from x", "refractive_index": 1.885, "r_pm_per_V": 3.84, "electrons_part_pm_per_V": 0.58, "ions_part_pm_per_V": 3.26, "clamped_permittivity_along_the_field": 11.6, "vibrations_that_give_most": [{"frequency_cm-1": 130, "part_pm_per_V": 1.52, "kinetic_energy": "62% on O, 25% on Sn and 13% on Al"}, {"frequency_cm-1": 107, "part_pm_per_V": 1.03, "kinetic_energy": "84% on Sn and 13% on O"}]}, "r_pm_per_V": {"r51": 3.86, "r13": 2.69, "r23": 2.4, "r42": 1.16, "r33": 0.63}, "electrons_parts_pm_per_V": {"r51": 0.31, "r13": 0.31, "r23": 0.22, "r42": 0.19, "r33": 0.85}, "ions_parts_pm_per_V": {"r51": 3.56, "r13": 2.38, "r23": 2.18, "r42": 0.97, "r33": -0.22}, "refractive_indices_for_light_polarised": {"along a": 1.877, "along b": 1.805, "along c": 1.901}}, "structure": {"cell": {"a": 8.311, "b": 9.404, "c": 5.036}, "sites": [["Al", "8c", 0.0533, 0.1704, 0], ["Sn", "4b", 0.25, 0.051, 0.4803], ["O", "4a", 0, 0, 0.0947], ["O", "4b", 0.25, 0.1839, 0.1405], ["O", "8c", 0.0666, 0.1977, 0.6534]], "relaxed_in": "r²SCAN", "starting_structure": "a calculated one, made by putting other elements into a structure from the Materials Project or the Crystallography Open Database and relaxing it with the learned potential PET-OMat"}, "ground_state": {"method": "r²SCAN", "program": "dft", "energy_above_hull_meV_per_atom": 82, "magnetic_order": "none"}, "notes_on_the_results": {"notes": ["The electrons' response keeps r²SCAN's own gap, which is about 4.1 eV on its k-mesh, though a mesh can miss the band edges. The cell is clamped, as above its acoustic resonances, so the part that a piezoelectric strain adds is left out.", "The product n³r is largest for about the same light and field as r."]}, "run_times": {"this_property": ["r²SCAN DFPT Raman tensors and χ⁽²⁾ with their ground state (14 atoms, 18 k-points, 75-point k-mesh for the density and further k-points of its own for the field's response): 44 s on 16 vCPUs (AMD EPYC).", "r²SCAN DFPT Γ-point phonons, permittivity and Born charges with their ground state (14 atoms, 48 k-points, further k-points of its own for the field's response): 66 s on 4 vCPUs (Intel Xeon 6975P-C).", "Together these used 16 vCPU-minutes."]}}